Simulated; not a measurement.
{"formula": "Ba2NiPaO6", "space_group": "Fm-3m", "property": "orbital make-up of the electronic states", "method": {"name": "r²SCAN+U (U = 2.4 eV on Ni), with Löwdin's projections of the states", "program": "our DFT code", "known_error": "In our tests on eleven compounds of Cr to Ni, VASP's U, which acts on other orbitals than our DFT code's, gave the d states 1 to 9 points more of the valence edge, in one made the lowest empty state another band's, and moved the d states' centre up by up to 0.4 eV and the anion's p down by up to 0.6 in the five where those were compared, while another choice of orbitals often changes a share by 10 to 60% of itself."}, "notes": ["Our DFT code projects the states on free atoms' orbitals, made orthogonal by Löwdin's method, and our own script averages over energy, so counts and shares are approximate.", "A shell's centre is the mean energy of the middle 80% of its filled states, over all its element's atoms, and its marks are the means around their 10% and 90% points. Its count includes its share of the bonds, so a formally empty shell has one too.", "What a shell has below the lowest energy that is counted, as in the 2s bands of N, O and F, is left out, so its count can be short.", "Energies are from the Fermi level, and states are counted down to −12 eV, or −17 for Ba 5p. A shell may have gaps between its marks, so its centre is a mean and needn't be a level. Weight in a distant band can pull a mark far out, and the centre too.", "The U lowers the filled states of the shell that it acts on and raises the empty ones, so these figures depend on its size.", "In reality the 5f states of Pa are much changed by spin–orbit coupling and by correlation, which are left out, so their figures are only a rough guide.", "Densities of states are of both spins, and are converged to about 5%, except beside narrow peaks and in dips. Those at the Fermi level are averaged over about 0.1 eV, so beside a steep edge they take in its tail.", "The rest of the states lies in shells that aren't named, such as most elements' outer s, or in no orbital, as between the atoms. Most metals' empty p shells aren't projected on, so their neighbours' counts and shares take in part of that weight.", "The empty d shell of Ba is projected on for the shares, and not for the counts.", "The d shells of Ba and Pa are wide enough to take in part of the neighbours' states, so their weight in the filled states and at the Fermi level can be too high.", "These states are calculated without spin–orbit coupling, which would split Ba 5p.", "The remaining notes are on the crystal's structure and ground state.", "Few compounds of Pa have been made, so a missing competing phase is likelier than usual.", "r²SCAN+U can choose the wrong magnetic order, or give one to a crystal that really has none."], "caution": "The crystal's structure or ground state is in some doubt; see the notes after the results.", "values": {"filled_shells": {"Ba 5p": {"electrons_per_atom": 5.9, "centre_eV": -11.42, "lower_mark_eV": -11.7, "upper_mark_eV": -10.5}, "Ni 3d": {"electrons_per_atom": 8.1, "centre_eV": -3.23, "lower_mark_eV": -5.1, "upper_mark_eV": -1.3}, "Pa 6d": {"electrons_per_atom": 1.8, "centre_eV": -3.57, "lower_mark_eV": -8.1, "upper_mark_eV": -2.3}, "Pa 5f": {"electrons_per_atom": 1.7, "centre_eV": -2.41, "lower_mark_eV": -3.8, "upper_mark_eV": -1.4}, "O 2p": {"electrons_per_atom": 4.9, "centre_eV": -2.55, "lower_mark_eV": -4.5, "upper_mark_eV": -1.1}}, "states_at_the_fermi_level_per_eV_per_atom": 0.18, "mean_states_per_eV_per_atom_in_ranges_from_the_fermi_level": {"−1.5 to 0 eV": 0.61, "−0.3 to 0 eV": 0.17, "0 to 0.3 eV": 0.24, "0 to 1.5 eV": 0.067}, "shares_at_the_fermi_level_percent": {"O 2p": 62, "Ni 3d": 20, "Pa 5f": 9, "Pa 6d": 1, "the rest": 8}, "states_at_the_fermi_level_per_eV_per_atom_of_its_element": {"Ba 5d": 0.003, "Ni 3d": 0.36, "Pa 6d": 0.018, "Pa 5f": 0.16, "O 2p": 0.19}}, "structure": {"cell": {"a": 8.342}, "sites": [["Ba", "8c", 0.25, 0.25, 0.25], ["Ni", "4a", 0, 0, 0], ["Pa", "4b", 0.5, 0.5, 0.5], ["O", "24e", 0.2429, 0, 0]], "relaxed_in": "r²SCAN+U (U = 2.4 eV on Ni)", "starting_structure": "a calculated one from the Alexandria database"}, "ground_state": {"method": "r²SCAN+U", "program": "our DFT code", "energy_above_hull_meV_per_atom": 20, "magnetic_order": "ferromagnetic"}, "notes_on_the_results": {"notes": ["Within 1.5 eV of the Fermi level the density of states, per eV and atom and averaged over about 0.1 eV, is highest (1.53) at −1.40 eV. Within 1.5 eV of the Fermi level it is lowest (0.000) at the upper end of that range.", "The remaining notes are on the crystal's structure and ground state.", "The electrons with a U may settle in several states, and this is the lowest that a search found in this cell.", "The crystal comes out as a metal with its U, which suits insulators: a U favours moments, and an order of charges or orbitals that would open a gap can be missed."]}, "run_times": {"this_property": ["Our DFT code, r²SCAN+U single point with density of states, 2 runs (10 atoms, 8×8×8 k-mesh, 14×14×14 k-mesh for the density of states, spin-polarised): 24 to 43 s each on 16 vCPUs (Intel Xeon).", "Of these, the runs added for the analysis of the shells (methods run: r²SCAN+U) used 11 vCPU-minutes.", "Of these, the runs added for the analysis of the Fermi level (methods run: r²SCAN+U) used 6.4 vCPU-minutes.", "A calculation may also rest on runs that weren't added for it."]}}